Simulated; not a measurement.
{"formula": "VPd2", "space_group": "Immm", "property": "Bader charges", "method": {"name": "r²SCAN, with Bader's analysis of the density", "program": "our DFT code", "known_error": "In our tests on over 100 crystals, our DFT code's and VASP's mean charges of an element differed by 0.01 e in the median, and by about 0.3 e at most, in perchlorates, where our DFT code's match a calculation with all the electrons."}, "notes": ["A Bader charge is not an oxidation state: in a salt it's usually smaller, and in an alloy it also counts how the atoms share the space.", "Our own script averages the atoms' charges, and gives any maximum of the density on a bond between two like atoms of a non-metal or metalloid to those atoms.", "Electrons between the atoms, as in an electride, count as an atom's unless the density has a maximum there.", "The remaining notes are on the crystal's structure and ground state.", "r²SCAN can give a metal moments that are too large, or that the real one lacks, and can choose the wrong order.", "r²SCAN's large moments on V made several metals' volumes over 5% too large in our tests."], "caution": "The crystal's structure or ground state is in some doubt; see the notes after the results.", "structure": {"cell": {"a": 2.746, "b": 3.805, "c": 8.282}, "sites": [["V", "2a", 0, 0, 0], ["Pd", "4i", 0, 0, 0.3367]], "relaxed_in": "r²SCAN", "starting_structure": "a measured one from the Crystallography Open Database"}, "values": {"mean_charges_e": {"V": 1.15, "Pd": -0.57}, "mean_basin_volumes_Å3": {"V": 10.4, "Pd": 16.5}}, "ground_state": {"method": "r²SCAN", "program": "our DFT code", "energy_above_hull_meV_per_atom": 0, "magnetic_order": "antiferromagnetic"}, "notes_on_the_results": {"notes": ["The remaining notes are on the crystal's structure and ground state.", "Learned potentials relaxed some other structures of this formula and put them higher, and DFT didn't calculate them, so one may still be lower.", "In its magnetic order, a distortion strains the crystal by up to 0.3%, which is averaged out in the structure that is given."]}, "run_times": {"this_property": ["Our DFT code, r²SCAN single point with Bader charges (6 atoms, 972 k-points, spin-polarised): 26 s on 16 vCPUs (AMD EPYC)."]}}